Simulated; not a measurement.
{"kind": "a ferroelectric domain wall in a random alloy", "material": "Al₀.₆₃₀Sc₀.₃₇₀N", "phase": "wurtzite (P6₃mc), whose non-polar parent has flat hexagonal layers. That phase is assumed, and needn't be the stable one, nor switch in practice", "condition": "on its own relaxed lattice", "wall": "180° wall on (10-10), the zigzag inversion boundary IDB*", "method": "Plane-wave PAW DFT at 0 K, with no applied field and no zero-point energy, in the DFT code, whose builds are named with the runs below. The main method is r²SCAN+rVV10, on whose forces the structures were relaxed. The periodic cell has 216 sites and two walls, and is 26 Å long. It holds one random arrangement (number 2), with the guests spread evenly over the planes, and its lattice is the single domain's, relaxed in the host's shape. The wall's energy is the mean of four walls, from two cells in which the domains have changed places, so that the alloy's local preference for either domain cancels. One wall was then put at four places, 2.8 Å apart, which climbing elastic bands join, with the wall held flat, so that all the rows of atoms in one plane reverse together. A wall that moves row by row meets lower barriers. The learned potential PET-MAD proposed starts and steps. It relaxed 6 shaken copies of each single domain, 11 of each place of the wall and several starting paths for each band, and DFT tried the lowest. A copy of a single domain in which a row had reversed wasn't counted, though in a rich alloy one can be lower. The values in r²SCAN, PBEsol, LDA and HSE06 are single points on the main method's structures, stretched as each one's lattice of the pure host is, which tend to agree better than separate relaxations would. In a rich alloy the pure host's stretch leaves the other methods under stress. The DFT code's energies are on a shifted 2×2×1 k-mesh, at a cutoff of 540 eV (510 in HSE06). Its search for lower electronic states was on for each of those points, which were closed shells, without spin.", "numerical_checks": "One arrangement in a small cell is only a sample. Along one series of AlScN the wall's energy strayed from a smooth trend by up to about 20%. Barriers hold only for the cell that is named, since in AlN eight lone defects' effects on one changed by 100% of their mean size, on average, in a cell of twice the area.", "series": ["The 180° wall on (10-10), the zigzag inversion boundary IDB*, in AlN alloyed with Sc, in arrangement 2, changing the share of its Al that is replaced", "The 180° wall on (10-10), the zigzag inversion boundary IDB*, in AlN with about 38% of its Al replaced, in arrangement 2, changing the guests"], "lab_check": "No measured barrier or binding energy was found, nor any directly measured wall energy, so those are unchecked. The main method met five of six marks on walls' structure and gap, which were set beforehand. At GaN's (10-10) wall one domain's Ga layers lie 7.5 pm along c from the other's N layers, against a measured 8 ± 1 (7% less), and the wall expands by 4.7 pm, against 0 ± 4, which is the miss (1.7% of the planes' spacing; Labat et al., doi:10.1021/acsnano.5b03857). That plane is lower than (11-20), as is seen. The gap there is unchanged within 0.4%, where luminescence suggests a fall of 0.55% (arXiv:1607.04036). That met its mark only barely, so small changes of a gap shouldn't be trusted. In GaN with 31% Sc, the steps between facing columns are 2% larger for the metals, and 15% smaller for N, than those imaged in a film that its authors modelled at that share (arXiv:2312.08645).", "wall_energy_mJ_per_m2": {"r²SCAN+rVV10": 130, "r²SCAN": 125, "PBEsol": 127, "LDA": 133, "HSE06": 123}, "mean_barrier_of_the_three_steps_in_both_directions_mJ_per_m2": {"r²SCAN+rVV10": 333, "r²SCAN": 334, "PBEsol": 292, "LDA": 306, "HSE06": 327}, "agreement": "The methods agree on the sign of the wall's energy, and span 8% of the largest value. The methods agree on the sign of the mean barrier to one step of the wall, and span 13% of the largest value.", "frame": "The wall lies in the xy plane, with the domain A above it and B below, and a step moves it upwards, so that B grows. From the non-polar parent, A's cations are shifted against its anions towards +x, and B's towards −x, and at a 90° wall both towards +z as well. A row is a line of atoms along x.", "steps": [{"band": 1, "cations_in_the_rows_that_reverse": {"Sc": 5, "Al": 7}, "barrier_upwards_and_downwards_eV": {"r²SCAN+rVV10": [1.814, 1.983], "r²SCAN": [1.826, 1.993], "PBEsol": [1.607, 1.73], "LDA": [1.652, 1.775], "HSE06": [1.781, 1.94]}}, {"band": 2, "cations_in_the_rows_that_reverse": {"Al": 7, "Sc": 5}, "barrier_upwards_and_downwards_eV": {"r²SCAN+rVV10": [2.083, 2.142], "r²SCAN": [2.093, 2.15], "PBEsol": [1.814, 1.884], "LDA": [1.872, 1.949], "HSE06": [2.039, 2.104]}}, {"band": 3, "cations_in_the_rows_that_reverse": {"Sc": 4, "Al": 8}, "barrier_upwards_and_downwards_eV": {"r²SCAN+rVV10": [2.241, 1.97], "r²SCAN": [2.242, 1.98], "PBEsol": [1.994, 1.718], "LDA": [2.072, 1.784], "HSE06": [2.196, 1.92]}}], "in_r²SCAN+rVV10": {"lattice_Å": {"a": 3.288, "c": 4.966}, "shift_between_the_domains_as_a_share_of_the_pure_host's": 0.85, "wall's_area_in_the_cell_Å2": 98.0, "pure_host's_wall_energy_mJ_per_m2": 257, "bonds_and_charges": {"about": "An ion's neighbours are the counter-ions within 1.27 times the mean of its three shortest bonds.", "in_a_single_domain": {"Al": {"ions_by_number_of_neighbours": {"4": 68}, "shortest_mean_longest_bond_Å": [1.848, 1.909, 2.029], "least_and_most_Bader_charge": [2.48, 2.5]}, "N": {"least_and_most_Bader_charge": [-2.5, -1.8]}, "Sc": {"ions_by_number_of_neighbours": {"4": 39, "5": 1}, "shortest_mean_longest_bond_Å": [2.006, 2.085, 2.559], "least_and_most_Bader_charge": [1.86, 1.91]}}, "within_2.9_Å_of_the_walls": {"Al": {"ions_by_number_of_neighbours": {"4": 30}, "shortest_mean_longest_bond_Å": [1.83, 1.905, 2.026], "least_and_most_Bader_charge": [2.48, 2.5]}, "N": {"least_and_most_Bader_charge": [-2.49, -1.97]}, "Sc": {"ions_by_number_of_neighbours": {"4": 16, "5": 2}, "shortest_mean_longest_bond_Å": [2.003, 2.106, 2.618], "least_and_most_Bader_charge": [1.87, 1.9]}}}}, "gap_on_the_k-mesh,_which_misses_Γ,_in_a_single_domain_and_with_the_walls_eV": {"r²SCAN+rVV10": [3.86, 3.69], "HSE06": [4.77, 4.61]}, "structure_in_r²SCAN+rVV10": {"about": "The atoms within 2.9 Å of the plane where the domains were joined, in Å.", "cell": [[9.931, 0.0, 0.0], [0.0, 9.863, 0.0], [-0.035, 1.806, 25.685]], "atoms": ["Sc -0.194 6.497 -2.030", "N 2.597 6.450 -2.029", "Al -0.310 -0.001 -1.968", "N 2.777 0.183 -1.823", "Al -0.307 3.248 -1.946", "N 2.786 3.247 -1.806", "Sc 4.750 6.537 -2.001", "N 7.585 6.424 -2.053", "Al 4.681 0.029 -1.807", "N 7.742 -0.002 -2.084", "Al 4.679 3.225 -1.887", "N 7.774 3.377 -1.846", "Sc 2.294 8.237 -0.963", "N 0.046 8.285 -0.938", "Al 2.141 1.719 -0.957", "N 0.145 1.622 -1.044", "Al 2.241 4.852 -1.015", "N 0.348 4.761 -1.108", "Sc 7.310 8.205 -0.998", "N 5.048 8.277 -0.863", "Sc 7.341 1.641 -0.896", "N 5.226 1.649 -0.952", "Al 7.132 4.891 -1.024", "N 5.231 4.795 -1.050", "Al 0.208 8.293 0.979", "N 2.106 8.276 1.031", "Al 0.237 1.694 0.906", "N 2.130 1.862 0.920", "Sc 0.146 4.951 0.911", "N 2.444 4.912 0.898", "Al 5.299 8.337 1.011", "N 7.215 8.415 1.045", "Al 5.286 1.674 1.003", "N 7.174 1.694 1.220", "Sc 5.112 4.952 0.971", "N 7.350 4.918 0.876", "Sc 2.679 9.999 1.890", "N -0.249 9.945 1.767", "Al 2.794 3.325 1.895", "N -0.342 3.210 1.827", "Sc 2.707 6.637 2.023", "N -0.168 6.721 2.027", "Al 7.761 9.939 1.969", "N 4.714 9.929 1.768", "Al 7.712 3.347 1.916", "N 4.688 3.201 1.969", "Sc 7.613 6.657 2.041", "N 4.876 6.777 2.058"]}, "run_times": ["r²SCAN+rVV10 relaxation of the unit cell, with starts or steps proposed by the learned potential PET-MAD, and its Berry phases (4 atoms): 26 s on 8 vCPUs (AMD EPYC).", "r²SCAN+rVV10 relaxations and elastic bands of a clean wall in the DFT code, with starts or steps proposed by the learned potential PET-MAD (36 atoms): 259 s on 8 vCPUs (AMD EPYC).", "r²SCAN+rVV10 single points, with a search for lower electronic states (36 atoms): 39 s on 8 vCPUs (AMD EPYC).", "r²SCAN+rVV10 relaxations of the alloy's two single domains, in the DFT code, with starts or steps proposed by the learned potential PET-MAD (216 atoms): 395 s on 16 vCPUs (AMD EPYC).", "r²SCAN+rVV10 relaxations of the alloy with the wall at one place, in the DFT code, with starts or steps proposed by the learned potential PET-MAD, 5 runs (216 atoms): 185 to 276 s each on 16 vCPUs (AMD EPYC).", "r²SCAN+rVV10 elastic bands of one step of the wall, in the DFT code, with starts or steps proposed by the learned potential PET-MAD, 3 runs (216 atoms): 960 to 1,180 s each on 16 vCPUs (AMD EPYC).", "r²SCAN+rVV10 single points, with a search for lower electronic states (216 atoms): 1,164 s on 16 vCPUs (AMD EPYC).", "r²SCAN relaxation of the unit cell, with starts or steps proposed by the learned potential PET-MAD, and its Berry phases (4 atoms): 22 s on 8 vCPUs (AMD EPYC).", "r²SCAN single points, with a search for lower electronic states (216 atoms): 1,105 s on 16 vCPUs (AMD EPYC).", "PBEsol relaxation of the unit cell, with starts or steps proposed by the learned potential PET-MAD, and its Berry phases (4 atoms): 20 s on 8 vCPUs (AMD EPYC).", "PBEsol single points, with a search for lower electronic states (216 atoms): 239 s on 16 vCPUs (AMD EPYC).", "LDA relaxation of the unit cell, with starts or steps proposed by the learned potential PET-MAD, and its Berry phases (4 atoms): 17 s on 8 vCPUs (AMD EPYC).", "LDA single points, with a search for lower electronic states (216 atoms): 368 s on 16 vCPUs (AMD EPYC).", "HSE06 relaxation of the unit cell, with starts or steps proposed by the learned potential PET-MAD (4 atoms): 19 s on 8 vCPUs (AMD EPYC).", "HSE06 single points, with a search for lower electronic states (216 atoms): 161 s on one H200."]}